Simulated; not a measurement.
{"series": "Guests put into the same voids of amorphous Hf₄₁Si₁₁N₄₈", "what_changes": "the guest", "about": "These values are gathered from the members' own records, and the series may have further members that aren't given here. A pair of members is compared in the methods that have both. The methods disagree on it if two put it in opposite orders, each by more than any stated margin, and it's otherwise too close to tell if one is within that margin. Signs are counted likewise. A percentage is null where the mean size is within the margin. Agreement between methods doesn't show that they're right.", "quantities": [{"quantity": "the mean solution energy of an extra atom that was put into a void, against its element, in eV", "methods_and_checks": ["Plane-wave PAW DFT, on paths that a learned potential proposed, in cells of 100 to 120 atoms that learned potentials quenched. The other methods are single points on them, and PBEsol's and RPBE's are scaled to their own volumes. This missed its check. It rests on three loose measurements of Cu's activation energy, with a mark of 25% on average. The last probably includes the energy of solution, and our mean top over the element is 58% under it. We found no value that we could use for amorphous Ta–N, Ta–Si–N, Ti–Si–N, W–N or a carbide. In 32 scored cases in metallic glasses the same barrier was on average 53% off, and too low in all. So these single hops' barriers and rates shouldn't be taken for those of long-range diffusion. No solution energy was checked. Sites differ, so in nitrides and carbides a case's mean solution energy has a standard error of about 0.24 eV (34% of its typical size), and its mean barrier one of 0.23 eV (18%). In other hosts those are 0.16 eV (26%) and 0.18 eV (16%)."], "members": [{"member": "Li", "r²SCAN": -0.44, "PBEsol": -0.62, "RPBE": -0.3}, {"member": "Be", "r²SCAN": 0.32, "PBEsol": 0.21, "RPBE": 0.35}, {"member": "B", "r²SCAN": 0.56, "RPBE": 0.57}, {"member": "Na", "note": "Its record has doubts on 2 of 6 places.", "r²SCAN": 0.47, "PBEsol": 0.37, "RPBE": 0.75}, {"member": "Mg", "r²SCAN": 0.47, "PBEsol": 0.17, "RPBE": 0.63}, {"member": "Al", "PBEsol": 0.26, "RPBE": 0.7}, {"member": "Si", "note": "In 1 of 6 places it took a host atom's site. Its record has doubts on 1 of 6 places.", "PBEsol": 0.66, "RPBE": 0.95}, {"member": "P", "note": "In 1 of 6 places it took a host atom's site. Its record has doubts on 1 of 6 places.", "r²SCAN": -0.88, "PBEsol": -0.78, "RPBE": -0.61}, {"member": "K", "note": "Its record has doubts on 1 of 6 places.", "r²SCAN": 1.58, "PBEsol": 1.36, "RPBE": 2.02}, {"member": "Ti", "note": "Its record has doubts on 1 of 6 places.", "r²SCAN": -0.12, "PBEsol": -0.62, "RPBE": 0.03}, {"member": "V", "note": "In 1 of 6 places it took a host atom's site.", "r²SCAN": 0.36, "PBEsol": 0.37, "RPBE": 0.64}, {"member": "Cr"}, {"member": "Mn"}, {"member": "Fe"}, {"member": "Co"}, {"member": "Ni"}, {"member": "Cu", "note": "In 1 of 6 places it took a host atom's site. Its record has doubts on 3 of 6 places.", "r²SCAN": 0.48, "PBEsol": 0.36, "RPBE": 0.58}, {"member": "Zn", "note": "In 2 of 6 places it took a host atom's site. Its record has doubts on 2 of 6 places.", "r²SCAN": 0.81, "PBEsol": 0.58}, {"member": "Ga", "PBEsol": 0.67, "RPBE": 1.1}, {"member": "Ge", "note": "In 1 of 6 places it took a host atom's site.", "r²SCAN": 0.72, "PBEsol": 0.55}, {"member": "Y", "note": "Its record has doubts on 1 of 6 places.", "r²SCAN": -0.14, "RPBE": 0.05}, {"member": "Zr", "note": "Its record has doubts on 1 of 6 places.", "r²SCAN": 0.05, "PBEsol": -0.54, "RPBE": 0.16}, {"member": "Nb", "r²SCAN": 0.77, "PBEsol": 0.24, "RPBE": 0.91}, {"member": "Mo", "r²SCAN": 1.34, "PBEsol": 0.94, "RPBE": 1.44}, {"member": "Ru", "note": "In 1 of 6 places it took a host atom's site.", "PBEsol": -0.09, "RPBE": 0.03}, {"member": "Rh", "note": "In 2 of 6 places it took a host atom's site.", "PBEsol": -0.8, "RPBE": -0.62}, {"member": "Pd", "note": "In 2 of 6 places it took a host atom's site.", "PBEsol": -0.61, "RPBE": -0.36}, {"member": "Ag", "note": "In 1 of 6 places it took a host atom's site.", "r²SCAN": 1.08, "PBEsol": 0.79, "RPBE": 1.16}, {"member": "In", "note": "In 2 of 6 places it took a host atom's site.", "r²SCAN": 1.44, "PBEsol": 1.21, "RPBE": 1.62}, {"member": "Sn", "note": "In 1 of 6 places it took a host atom's site. Its record has doubts on 1 of 6 places.", "r²SCAN": 1.32, "PBEsol": 1.11, "RPBE": 1.42}, {"member": "Sb", "note": "In 1 of 6 places it took a host atom's site.", "r²SCAN": 1.03, "RPBE": 1.11}, {"member": "La", "r²SCAN": -0.26, "PBEsol": -0.75, "RPBE": -0.06}, {"member": "Hf", "note": "In 1 of 6 places it took a host atom's site.", "r²SCAN": 0.07, "PBEsol": -0.43, "RPBE": 0.21}, {"member": "Ta", "note": "In 1 of 6 places it took a host atom's site. Its record has doubts on 1 of 6 places.", "r²SCAN": 0.83, "PBEsol": 0.13, "RPBE": 0.87}, {"member": "W", "r²SCAN": 2.0, "PBEsol": 1.38, "RPBE": 2.03}, {"member": "Re", "note": "In 1 of 6 places it took a host atom's site.", "PBEsol": 1.0, "RPBE": 1.31}, {"member": "Ir", "note": "In 3 of 6 places it took a host atom's site.", "PBEsol": -0.8, "RPBE": -0.62}, {"member": "Pt", "note": "In 3 of 6 places it took a host atom's site.", "r²SCAN": -1.23, "PBEsol": -1.13, "RPBE": -0.94}, {"member": "Au", "note": "In 3 of 5 places it took a host atom's site.", "PBEsol": -0.09, "RPBE": 0.08}, {"member": "Bi", "note": "In 1 of 6 places it took a host atom's site.", "r²SCAN": 1.98, "PBEsol": 1.6, "RPBE": 2.18}]}, {"quantity": "the mean barrier of the lowest single hop that was found from where it came to rest, in eV", "methods_and_checks": ["Plane-wave PAW DFT, on paths that a learned potential proposed, in cells of 100 to 120 atoms that learned potentials quenched. The other methods are single points on them, and PBEsol's and RPBE's are scaled to their own volumes. This missed its check. It rests on three loose measurements of Cu's activation energy, with a mark of 25% on average. The last probably includes the energy of solution, and our mean top over the element is 58% under it. We found no value that we could use for amorphous Ta–N, Ta–Si–N, Ti–Si–N, W–N or a carbide. In 32 scored cases in metallic glasses the same barrier was on average 53% off, and too low in all. So these single hops' barriers and rates shouldn't be taken for those of long-range diffusion. No solution energy was checked. Sites differ, so in nitrides and carbides a case's mean solution energy has a standard error of about 0.24 eV (34% of its typical size), and its mean barrier one of 0.23 eV (18%). In other hosts those are 0.16 eV (26%) and 0.18 eV (16%)."], "members": [{"member": "Li", "r²SCAN": 1.34, "PBEsol": 1.29, "RPBE": 1.22}, {"member": "Be", "r²SCAN": 0.8, "PBEsol": 0.66, "RPBE": 0.76}, {"member": "B", "PBEsol": 0.79, "RPBE": 0.82}, {"member": "Na", "note": "Its record has doubts on 2 of 6 places.", "r²SCAN": 1.13, "RPBE": 0.99}, {"member": "Mg", "r²SCAN": 1.34, "PBEsol": 1.42, "RPBE": 1.26}, {"member": "Al", "r²SCAN": 1.18, "RPBE": 1.06}, {"member": "Si", "note": "In 1 of 6 places it took a host atom's site. Its record has doubts on 1 of 6 places.", "r²SCAN": 0.92}, {"member": "P", "note": "In 1 of 6 places it took a host atom's site. Its record has doubts on 1 of 6 places.", "r²SCAN": 1.74, "PBEsol": 1.6, "RPBE": 1.55}, {"member": "K", "note": "Its record has doubts on 1 of 6 places.", "r²SCAN": 1.07, "PBEsol": 0.94}, {"member": "Ti", "note": "Its record has doubts on 1 of 6 places.", "r²SCAN": 1.26, "PBEsol": 1.21, "RPBE": 1.16}, {"member": "V", "note": "In 1 of 6 places it took a host atom's site.", "r²SCAN": 1.26, "PBEsol": 1.23, "RPBE": 1.26}, {"member": "Cr"}, {"member": "Mn"}, {"member": "Fe"}, {"member": "Co"}, {"member": "Ni"}, {"member": "Cu", "note": "In 1 of 6 places it took a host atom's site. Its record has doubts on 3 of 6 places.", "r²SCAN": 0.96, "PBEsol": 0.92, "RPBE": 0.9}, {"member": "Zn", "note": "In 2 of 6 places it took a host atom's site. Its record has doubts on 2 of 6 places.", "r²SCAN": 0.98, "PBEsol": 0.99, "RPBE": 0.86}, {"member": "Ga", "r²SCAN": 1.07, "PBEsol": 1.02, "RPBE": 0.92}, {"member": "Ge", "note": "In 1 of 6 places it took a host atom's site.", "r²SCAN": 1.1, "PBEsol": 1.03}, {"member": "Y", "note": "Its record has doubts on 1 of 6 places.", "r²SCAN": 1.46, "PBEsol": 1.28, "RPBE": 1.3}, {"member": "Zr", "note": "Its record has doubts on 1 of 6 places.", "r²SCAN": 1.33, "PBEsol": 1.31, "RPBE": 1.28}, {"member": "Nb", "r²SCAN": 1.45, "PBEsol": 1.44, "RPBE": 1.31}, {"member": "Mo", "r²SCAN": 1.69, "PBEsol": 1.68, "RPBE": 1.52}, {"member": "Ru", "note": "In 1 of 6 places it took a host atom's site.", "r²SCAN": 1.69, "PBEsol": 1.48}, {"member": "Rh", "note": "In 2 of 6 places it took a host atom's site.", "r²SCAN": 1.59, "PBEsol": 1.59, "RPBE": 1.44}, {"member": "Pd", "note": "In 2 of 6 places it took a host atom's site.", "r²SCAN": 1.46, "PBEsol": 1.37, "RPBE": 1.34}, {"member": "Ag", "note": "In 1 of 6 places it took a host atom's site.", "r²SCAN": 1.26, "PBEsol": 1.18, "RPBE": 1.09}, {"member": "In", "note": "In 2 of 6 places it took a host atom's site.", "r²SCAN": 1.8, "PBEsol": 1.73, "RPBE": 1.6}, {"member": "Sn", "note": "In 1 of 6 places it took a host atom's site. Its record has doubts on 1 of 6 places.", "r²SCAN": 1.16, "PBEsol": 1.09, "RPBE": 1.04}, {"member": "Sb", "note": "In 1 of 6 places it took a host atom's site.", "r²SCAN": 2.19, "PBEsol": 2.12, "RPBE": 2.07}, {"member": "La", "r²SCAN": 2.02, "PBEsol": 1.85, "RPBE": 1.84}, {"member": "Hf", "note": "In 1 of 6 places it took a host atom's site.", "r²SCAN": 1.4, "PBEsol": 1.33, "RPBE": 1.27}, {"member": "Ta", "note": "In 1 of 6 places it took a host atom's site. Its record has doubts on 1 of 6 places.", "r²SCAN": 1.46, "PBEsol": 1.52, "RPBE": 1.31}, {"member": "W", "r²SCAN": 1.48, "PBEsol": 1.53, "RPBE": 1.4}, {"member": "Re", "note": "In 1 of 6 places it took a host atom's site.", "PBEsol": 1.62, "RPBE": 1.45}, {"member": "Ir", "note": "In 3 of 6 places it took a host atom's site.", "r²SCAN": 1.88, "PBEsol": 1.82, "RPBE": 1.68}, {"member": "Pt", "note": "In 3 of 6 places it took a host atom's site.", "r²SCAN": 1.25, "PBEsol": 1.23, "RPBE": 1.09}, {"member": "Au", "note": "In 3 of 5 places it took a host atom's site.", "r²SCAN": 1.54, "PBEsol": 1.36, "RPBE": 1.39}, {"member": "Bi", "note": "In 1 of 6 places it took a host atom's site.", "r²SCAN": 1.37, "PBEsol": 1.16}]}, {"quantity": "the mean energy at that hop's top, against the guest's element, in eV", "methods_and_checks": ["Plane-wave PAW DFT, on paths that a learned potential proposed, in cells of 100 to 120 atoms that learned potentials quenched. The other methods are single points on them, and PBEsol's and RPBE's are scaled to their own volumes. This missed its check. It rests on three loose measurements of Cu's activation energy, with a mark of 25% on average. The last probably includes the energy of solution, and our mean top over the element is 58% under it. We found no value that we could use for amorphous Ta–N, Ta–Si–N, Ti–Si–N, W–N or a carbide. In 32 scored cases in metallic glasses the same barrier was on average 53% off, and too low in all. So these single hops' barriers and rates shouldn't be taken for those of long-range diffusion. No solution energy was checked. Sites differ, so in nitrides and carbides a case's mean solution energy has a standard error of about 0.24 eV (34% of its typical size), and its mean barrier one of 0.23 eV (18%). In other hosts those are 0.16 eV (26%) and 0.18 eV (16%)."], "members": [{"member": "Li", "r²SCAN": 0.9, "PBEsol": 0.67, "RPBE": 0.92}, {"member": "Be", "r²SCAN": 1.12, "PBEsol": 0.87, "RPBE": 1.11}, {"member": "B", "r²SCAN": 1.4, "PBEsol": 1.3, "RPBE": 1.4}, {"member": "Na", "note": "Its record has doubts on 2 of 6 places.", "r²SCAN": 1.6, "PBEsol": 1.34, "RPBE": 1.74}, {"member": "Mg", "r²SCAN": 1.81, "PBEsol": 1.6, "RPBE": 1.89}, {"member": "Al", "r²SCAN": 1.77, "PBEsol": 1.41, "RPBE": 1.76}, {"member": "Si", "note": "In 1 of 6 places it took a host atom's site. Its record has doubts on 1 of 6 places.", "r²SCAN": 1.85, "PBEsol": 1.5, "RPBE": 1.78}, {"member": "P", "note": "In 1 of 6 places it took a host atom's site. Its record has doubts on 1 of 6 places.", "r²SCAN": 0.86, "PBEsol": 0.82, "RPBE": 0.94}, {"member": "K", "note": "Its record has doubts on 1 of 6 places.", "r²SCAN": 2.65, "PBEsol": 2.3, "RPBE": 2.95}, {"member": "Ti", "note": "Its record has doubts on 1 of 6 places.", "r²SCAN": 1.14, "PBEsol": 0.6, "RPBE": 1.19}, {"member": "V", "note": "In 1 of 6 places it took a host atom's site.", "r²SCAN": 1.62, "PBEsol": 1.6, "RPBE": 1.9}, {"member": "Cr"}, {"member": "Mn"}, {"member": "Fe"}, {"member": "Co"}, {"member": "Ni"}, {"member": "Cu", "note": "In 1 of 6 places it took a host atom's site. Its record has doubts on 3 of 6 places.", "r²SCAN": 1.45, "PBEsol": 1.29, "RPBE": 1.48}, {"member": "Zn", "note": "In 2 of 6 places it took a host atom's site. Its record has doubts on 2 of 6 places.", "r²SCAN": 1.78, "PBEsol": 1.57, "RPBE": 1.79}, {"member": "Ga", "r²SCAN": 2.03, "PBEsol": 1.69, "RPBE": 2.02}, {"member": "Ge", "note": "In 1 of 6 places it took a host atom's site.", "r²SCAN": 1.81, "PBEsol": 1.58, "RPBE": 1.77}, {"member": "Y", "note": "Its record has doubts on 1 of 6 places.", "r²SCAN": 1.32, "PBEsol": 0.69, "RPBE": 1.35}, {"member": "Zr", "note": "Its record has doubts on 1 of 6 places.", "r²SCAN": 1.38, "PBEsol": 0.78, "RPBE": 1.44}, {"member": "Nb", "r²SCAN": 2.21, "PBEsol": 1.68, "RPBE": 2.23}, {"member": "Mo", "r²SCAN": 3.03, "PBEsol": 2.62, "RPBE": 2.97}, {"member": "Ru", "note": "In 1 of 6 places it took a host atom's site.", "r²SCAN": 1.51, "PBEsol": 1.39, "RPBE": 1.59}, {"member": "Rh", "note": "In 2 of 6 places it took a host atom's site.", "r²SCAN": 0.74, "PBEsol": 0.79, "RPBE": 0.83}, {"member": "Pd", "note": "In 2 of 6 places it took a host atom's site.", "r²SCAN": 0.95, "PBEsol": 0.76, "RPBE": 0.98}, {"member": "Ag", "note": "In 1 of 6 places it took a host atom's site.", "r²SCAN": 2.34, "PBEsol": 1.98, "RPBE": 2.25}, {"member": "In", "note": "In 2 of 6 places it took a host atom's site.", "r²SCAN": 3.24, "PBEsol": 2.94, "RPBE": 3.22}, {"member": "Sn", "note": "In 1 of 6 places it took a host atom's site. Its record has doubts on 1 of 6 places.", "r²SCAN": 2.48, "PBEsol": 2.2, "RPBE": 2.46}, {"member": "Sb", "note": "In 1 of 6 places it took a host atom's site.", "r²SCAN": 3.22, "PBEsol": 2.95, "RPBE": 3.18}, {"member": "La", "r²SCAN": 1.76, "PBEsol": 1.1, "RPBE": 1.78}, {"member": "Hf", "note": "In 1 of 6 places it took a host atom's site.", "r²SCAN": 1.47, "PBEsol": 0.9, "RPBE": 1.48}, {"member": "Ta", "note": "In 1 of 6 places it took a host atom's site. Its record has doubts on 1 of 6 places.", "r²SCAN": 2.29, "PBEsol": 1.65, "RPBE": 2.18}, {"member": "W", "r²SCAN": 3.48, "PBEsol": 2.91, "RPBE": 3.43}, {"member": "Re", "note": "In 1 of 6 places it took a host atom's site.", "r²SCAN": 2.72, "PBEsol": 2.62, "RPBE": 2.77}, {"member": "Ir", "note": "In 3 of 6 places it took a host atom's site.", "r²SCAN": 0.95, "PBEsol": 1.01, "RPBE": 1.06}, {"member": "Pt", "note": "In 3 of 6 places it took a host atom's site.", "r²SCAN": 0.01, "PBEsol": 0.1, "RPBE": 0.15}, {"member": "Au", "note": "In 3 of 5 places it took a host atom's site.", "r²SCAN": 1.52, "PBEsol": 1.28, "RPBE": 1.47}, {"member": "Bi", "note": "In 1 of 6 places it took a host atom's site.", "r²SCAN": 3.35, "PBEsol": 2.76, "RPBE": 3.32}]}]}